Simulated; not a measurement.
{"title": "The residual resistivity of Ni2Al3 (D513) with O between the sites (begun near sites of Ni, with those atoms pushed between the sites instead), 6.0 for each 100 of all its sites", "composition, at.%": {"Al": 56.6, "Ni": 37.7, "O": 5.7}, "the perfect crystal": "Ni2Al3 (D513), P-3m1 (164)", "series": ["The residual resistivity of Ni2Al3 (D513) with O between the sites (begun near sites of Ni, with those atoms pushed between the sites instead)", "The residual resistivity of Ni2Al3 (D513) with defects, about 6 for each 100 of all the crystal's sites", "The residual resistivity of conductors with O between the sites, about 6 for each 100 of all the crystal's sites"], "method": "The Kubo–Greenwood formula, summed by our own script on the levels and velocities of plane-wave PAW DFT in VASP 6.6.1, in r²SCAN, PBEsol and LDA, all on structures that PBEsol relaxed at 520 eV on 2×2×2 k-points. Each method has one self-consistent run on each cell, on 8 other inequivalent k-points, at 400 eV, with a Gaussian smearing of 0.1 eV and the PBE PAW datasets O, Al and Ni. These cells have no spin, since PBEsol, begun with parallel moments, had kept none over 0.15 μB by the end of its relaxation, though its iterations can lose weak ones. A periodic cell conducts perfectly by itself, so each one's conductivity, as a mean over directions, was summed with an added scattering rate η of 0.1 to 0.5 eV (a Lorentzian's half width), and fitted to 1/(ρ + aη) + cη. The result is the cells' mean ρ, and the extrapolation is our own. The atoms are at rest, so it leaves out phonons, as well as grain boundaries, surfaces, spin–orbit coupling and localisation beyond the cell.", "structures found by": "Three supercells of different shapes each had 120 Al and 80 Ni sites. In each, 12 O atoms were put at random, but at least 2.45 Å apart, on images of one place. That is the lowest form that we know for a lone one in r²SCAN, in which it has pushed one Ni atom out of its site, as the learned potential PET-MAD then relaxed it. Each guest's neighbours began displaced as the lone one's are, some by over 0.6 Å. Each cell was shaken and relaxed on PET-MAD, and PBEsol then relaxed its atoms and its cell. The disorder is frozen in, and wasn't annealed. We didn't calculate whether the crystal would hold so much, or would hold it in this form, so a real film may instead have other defects, clusters or a second phase.", "our tests": "We compared about 680 of our results with about 3 defects for each 100 sites, in PBEsol, with the dilute limit by another method and program, which they needn't match exactly. In hosts with ample carriers, about 530 defects with no spin gave a median of 0.99 times that limit, with four fifths between 0.78 and 1.22 times, and all between 0.3 and 2.5. Another 70 weak scatterers, whose limit is under 5 µΩ·cm, gave 0.8 to 2.3 times, and 34 that were run with spin 0.2 to 1.9. In semimetals and other hosts with few carriers, 46 gave 0.1 to 3.3 times. That leaves out the cases that we call unresolved and ten whose guests lay in another place, and no larger amount was compared. The functionals share these errors, so their spread is no bound on them.", "lab check": "This method narrowly passed its lab check on crystals. r²SCAN (or PBEsol, for three with moments) was off by a factor of 1.32 on average, where our limit for passing is 1.35, against the measured residual resistivities of 21 crystals with 2 to 26% of vacancies or solutes. It gave 0.6 to 1.3 times the measured value, but 3.5 times for one nitride whose perfect crystal is unstable. It put in the right order all ten pairs that differ only in amount, and whose measured values differ by over 20%. None had interstitials or exchanged atoms, and none was of NiAl, TiN, Ru, Mo, Rh or Ir.", "doubts": ["Some of these results are doubtful; see the notes after them."], "results": {"r²SCAN": {"the residual resistivity, in µΩ·cm": 112, "the same from each cell alone, µΩ·cm": [108, 111, 117], "the same from η of 0.2 to 0.6 eV, µΩ·cm": 116, "the same for the perfect crystal, which should give zero, µΩ·cm": 0.9, "states at the Fermi level, per eV and atom": 0.29, "the perfect crystal's states there": 0.25}, "PBEsol": {"the residual resistivity, in µΩ·cm": 105, "the same from each cell alone, µΩ·cm": [102, 106, 108], "the same from η of 0.2 to 0.6 eV, µΩ·cm": 108, "the same for the perfect crystal, which should give zero, µΩ·cm": 1.0, "states at the Fermi level, per eV and atom": 0.31, "the perfect crystal's states there": 0.28}, "LDA": {"the residual resistivity, in µΩ·cm": 104, "the same from each cell alone, µΩ·cm": [101, 104, 106], "the same from η of 0.2 to 0.6 eV, µΩ·cm": 107, "the same for the perfect crystal, which should give zero, µΩ·cm": 1.0, "states at the Fermi level, per eV and atom": 0.31, "the perfect crystal's states there": 0.28}}, "the methods' range, as % of their mean": 7, "the resistivity over the number of defects for each 100 of all the sites, µΩ·cm": {"r²SCAN": 19, "PBEsol": 18, "LDA": 17}, "each element's rough share of the states at the Fermi level within the atoms' spheres, in r²SCAN, %": {"Al": 14, "Ni": 84, "O": 2}, "cells with as many guests that began elsewhere (each has its own random arrangements)": {"begun at the place that a learned potential chose": {"r²SCAN": {"their mean energy over these cells', eV for each guest": 0.87, "the residual resistivity, in µΩ·cm": 122}, "PBEsol": {"their mean energy over these cells', eV for each guest": 0.9, "the residual resistivity, in µΩ·cm": 114}, "LDA": {"their mean energy over these cells', eV for each guest": 0.9, "the residual resistivity, in µΩ·cm": 113}}, "begun at the place that a DFT search chose": {"r²SCAN": {"their mean energy over these cells', eV for each guest": 0.73, "the residual resistivity, in µΩ·cm": 92.5}, "PBEsol": {"their mean energy over these cells', eV for each guest": 0.68, "the residual resistivity, in µΩ·cm": 90.0}, "LDA": {"their mean energy over these cells', eV for each guest": 0.66, "the residual resistivity, in µΩ·cm": 89.6}}}, "the relaxed cells, in PBEsol": {"density, g/cm³": 4.94, "the perfect crystal's density, g/cm³": 4.89, "swelling over the perfect crystal with as many sites, % by volume (unsure by 0.5 points or more)": 1.4, "a guest's mean number of host atoms within 1.25 times its distance from the second nearest": {"Al": 3.7}, "the largest principal strain of any cell against the perfect crystal, at equal volumes, % (unsure by up to 2 points)": 0.8, "rms move of the atoms from their sites, Å": 0.74, "shortest and typical distance from an atom of the first element to the nearest of the second, Å": {"O–O": [2.72, 3.7], "O–Ni": [2.96, 3.15], "O–Al": [1.71, 1.85], "Ni–Ni": [2.6, 2.71], "Ni–Al": [2.32, 2.41], "Al–Al": [2.62, 2.71]}}, "the first cell": {"vectors, Å": [[-5.991, 10.391, 4.92], [12.018, 6.964, -0.035], [-1.955, 3.472, -14.727]], "atoms, Å": [["O", 2.19, 11.74, -8.23], ["O", 1.98, 4.64, -3.22], ["O", 3.25, 16.75, -3.31], ["O", 2.84, 6.37, 1.66], ["O", 3.93, 14.83, -8.21], ["O", 5.25, 9.86, -3.21], ["O", 2.25, 9.08, -6.53], ["O", -2.88, 12.71, -3.53], ["O", 8.77, 9.87, -3.27], ["O", -3.03, 14.15, -6.07], ["O", -1.84, 9.02, 3.27], ["O", -3.0, 11.45, -6.4], ["Al", -7.91, 13.87, -9.77], ["Al", -2.0, 5.74, -11.5], ["Al", 0.09, 4.55, -13.01], ["Al", 10.0, 10.45, -9.84], ["Al", -2.11, 5.77, -6.6], ["Al", -0.08, 4.55, -8.06], ["Al", 9.86, 10.39, -4.86], ["Al", -2.02, 5.77, -1.67], ["Al", 0.05, 4.58, -3.18], ["Al", -1.98, 3.45, 0.03], ["Al", -3.94, 9.17, -11.51], ["Al", -2.0, 8.04, -13.02], ["Al", 8.05, 13.9, -9.83], ["Al", -3.95, 9.1, -6.65], ["Al", -1.99, 8.14, -8.14], ["Al", -3.95, 6.94, -4.9], ["Al", -3.97, 9.25, -1.7], ["Al", -2.04, 8.14, -3.22], ["Al", -3.99, 6.95, -0.12], ["Al", -3.84, 9.26, 3.23], ["Al", -1.97, 8.15, 1.64], ["Al", 6.06, 17.33, -9.89], ["Al", -6.03, 12.77, -6.57], ["Al", -3.81, 11.53, -8.12], ["Al", -5.86, 10.47, -4.98], ["Al", -0.04, 2.32, -6.59], ["Al", -4.19, 11.45, -3.14], ["Al", 6.03, 17.36, -0.04], ["Al", 0.0, 2.29, -1.69], ["Al", -3.99, 11.54, 1.75], ["Al", 1.96, 3.54, -4.81], ["Al", 1.99, 5.71, -1.65], ["Al", 3.9, 4.58, -3.22], ["Al", 2.03, 3.51, -0.02], ["Al", 0.1, 9.28, -11.48], ["Al", 1.96, 8.17, -13.06], ["Al", 0.03, 6.93, -9.78], ["Al", 0.13, 9.3, -6.62], ["Al", 2.09, 8.17, -8.14], ["Al", 0.12, 6.97, -4.87], ["Al", 0.0, 9.38, -1.75], ["Al", 2.02, 8.17, -3.29], ["Al", 0.06, 6.93, 0.06], ["Al", 0.04, 9.32, 3.15], ["Al", 2.09, 8.18, 1.69], ["Al", -1.98, 10.45, -9.75], ["Al", -1.88, 12.87, -6.64], ["Al", 0.21, 11.53, -8.14], ["Al", -2.08, 10.5, -5.09], ["Al", -2.12, 12.79, -1.79], ["Al", 0.13, 11.58, -3.26], ["Al", -1.98, 10.43, -0.05], ["Al", -1.95, 12.68, 3.19], ["Al", 0.02, 11.56, 1.65], ["Al", -3.85, 13.72, -9.83], ["Al", 2.19, 5.49, -11.36], ["Al", -1.87, 15.08, -8.25], ["Al", -3.97, 13.84, -4.54], ["Al", 1.97, 5.65, -6.47], ["Al", 4.04, 4.95, -8.04], ["Al", 0.06, 13.84, 4.81], ["Al", 4.04, 9.33, -11.56], ["Al", 6.06, 8.12, -13.06], ["Al", 4.04, 6.91, -9.79], ["Al", 4.12, 9.35, -6.66], ["Al", 6.03, 8.1, -8.14], ["Al", 3.92, 6.97, -4.89], ["Al", 4.09, 9.3, -1.73], ["Al", 5.94, 8.11, -3.25], ["Al", 3.93, 6.91, 0.16], ["Al", 2.08, 12.73, -11.51], ["Al", 4.06, 11.6, -13.04], ["Al", 2.08, 10.55, -9.81], ["Al", 2.1, 12.67, -6.6], ["Al", 4.09, 11.52, -8.16], ["Al", 2.12, 10.32, -5.02], ["Al", 2.07, 12.71, -1.71], ["Al", 4.12, 11.48, -3.29], ["Al", 2.01, 10.45, -0.1], ["Al", 2.02, 12.74, 3.13], ["Al", 4.02, 11.57, 1.66], ["Al", 0.2, 13.86, -9.91], ["Al", -0.04, 16.18, -6.58], ["Al", 2.1, 15.1, -8.23], ["Al", -0.01, 13.86, -4.86], ["Al", 6.1, 5.87, -6.57], ["Al", 2.14, 15.09, -3.25], ["Al", 0.02, 13.92, 0.13], ["Al", 6.01, 5.68, -1.69], ["Al", 2.02, 15.0, 1.68], ["Al", 7.97, 7.07, -4.94], ["Al", 8.05, 9.29, -1.67], ["Al", 9.97, 8.23, -3.21], ["Al", 8.02, 6.93, 0.12], ["Al", 6.1, 12.74, -11.6], ["Al", 8.1, 11.6, -13.04], ["Al", 6.06, 10.4, -9.92], ["Al", 6.03, 12.81, -6.7], ["Al", 7.99, 11.57, -8.12], ["Al", 5.97, 10.37, -4.95], ["Al", 6.12, 12.67, -1.73], ["Al", 8.11, 11.67, -3.22], ["Al", 6.03, 10.42, 0.0], ["Al", 5.98, 12.72, 3.21], ["Al", 8.01, 11.51, 1.67], ["Al", 4.04, 13.97, -9.94], ["Al", 4.03, 16.11, -6.65], ["Al", 5.9, 15.0, -8.22], ["Al", 4.07, 14.0, -4.98], ["Al", 3.97, 16.23, -1.67], ["Al", 6.13, 15.02, -3.26], ["Al", 4.03, 13.9, 0.07], ["Al", 4.1, 16.18, 3.19], ["Al", 5.97, 15.11, 1.64], ["Al", 2.16, 17.34, -9.91], ["Al", 8.06, 9.35, -11.56], ["Al", 4.05, 18.48, -8.2], ["Al", 2.13, 17.29, -4.78], ["Al", 7.98, 9.28, -6.56], ["Al", 3.94, 18.56, -3.18], ["Ni", 0.08, 2.32, 0.75], ["Ni", 0.02, 4.63, -10.49], ["Ni", -1.97, 5.81, -9.06], ["Ni", -0.11, 4.62, -5.64], ["Ni", -1.91, 5.81, -4.16], ["Ni", -0.03, 4.66, -0.7], ["Ni", -2.01, 5.83, 0.8], ["Ni", -1.9, 8.15, -10.6], ["Ni", -3.99, 9.26, -9.06], ["Ni", -1.9, 8.11, -5.67], ["Ni", -3.96, 9.24, -4.16], ["Ni", -1.93, 8.11, -0.76], ["Ni", -4.0, 9.2, 0.73], ["Ni", 7.97, 13.87, 2.32], ["Ni", -5.92, 12.66, -8.97], ["Ni", -5.93, 10.39, -7.41], ["Ni", -6.08, 12.68, -4.15], ["Ni", -4.01, 11.57, -0.67], ["Ni", -0.06, 2.31, -4.17], ["Ni", -3.92, 11.51, 4.22], ["Ni", -0.04, 7.02, -2.38], ["Ni", 4.06, 4.62, -0.78], ["Ni", 0.12, 6.82, -12.18], ["Ni", 2.06, 8.0, -10.59], ["Ni", 0.07, 9.26, -9.08], ["Ni", -0.04, 6.89, -7.34], ["Ni", -0.05, 9.35, -4.2], ["Ni", 2.02, 8.14, -0.88], ["Ni", 0.09, 9.23, 0.68], ["Ni", -0.05, 11.56, -10.6], ["Ni", -1.74, 12.81, -9.06], ["Ni", 0.08, 11.61, -5.64], ["Ni", 0.04, 13.96, -2.39], ["Ni", -0.03, 11.69, -0.85], ["Ni", -2.0, 12.71, 0.68], ["Ni", -1.89, 15.02, -10.61], ["Ni", 2.07, 5.82, -13.93], ["Ni", 3.96, 6.99, -12.31], ["Ni", 1.96, 5.85, -8.87], ["Ni", 4.07, 4.62, -5.68], ["Ni", 5.99, 5.72, 0.75], ["Ni", 6.07, 8.04, -10.59], ["Ni", 4.09, 9.26, -9.18], ["Ni", 5.95, 8.08, -5.72], ["Ni", 4.02, 6.93, -2.27], ["Ni", 6.03, 8.02, -0.76], ["Ni", 4.02, 9.29, 0.66], ["Ni", 4.12, 11.59, -10.64], ["Ni", 0.11, 13.89, -7.35], ["Ni", 4.09, 11.66, -5.68], ["Ni", 2.13, 12.78, -4.16], ["Ni", 4.04, 11.61, -0.77], ["Ni", 2.02, 12.73, 0.7], ["Ni", 2.03, 15.07, -10.7], ["Ni", 0.15, 16.21, -9.14], ["Ni", 1.92, 15.02, -5.76], ["Ni", 0.07, 16.13, -4.13], ["Ni", 2.02, 15.0, -0.77], ["Ni", 5.94, 5.88, -4.12], ["Ni", 2.07, 15.08, 4.14], ["Ni", 7.99, 6.92, -2.38], ["Ni", 9.99, 8.06, -0.74], ["Ni", 8.02, 9.27, 0.7], ["Ni", 8.05, 11.59, -10.56], ["Ni", 6.02, 12.71, -9.18], ["Ni", 7.95, 11.64, -5.69], ["Ni", 6.04, 12.75, -4.23], ["Ni", 8.03, 11.58, -0.73], ["Ni", 6.07, 12.77, 0.71], ["Ni", 6.12, 15.05, -10.65], ["Ni", 2.04, 17.39, -7.23], ["Ni", 6.08, 15.15, -5.71], ["Ni", 4.13, 13.77, -2.46], ["Ni", 5.97, 15.06, -0.84], ["Ni", 3.93, 16.27, 0.74], ["Ni", 4.17, 18.57, -10.64], ["Ni", 8.08, 9.23, -14.02], ["Ni", 4.05, 18.53, -5.75], ["Ni", 8.02, 9.28, -9.13], ["Ni", 10.06, 8.11, -5.66]]}, "notes_on_the_results": {"doubts": ["A relaxation stopped early, with forces of up to 0.40 eV/Å and pressures of up to 0.4 GPa."]}, "run_times": ["relaxations with the learned potential PET-MAD, and not DFT, 5 runs (91 to 212 atoms): 14 to 68 s each on 4 vCPUs (AMD EPYC, Intel Xeon).", "PBEsol test for moments, in VASP, 4 runs (200 to 212 atoms): 869 to 2,135 s each on 32 vCPUs (AMD EPYC, Intel Xeon).", "PBEsol relaxation, in VASP, 11 runs (200 to 212 atoms): 868 to 7,605 s each on 32 vCPUs (AMD EPYC, Intel Xeon).", "r²SCAN single point with optical matrix elements, in VASP, 6 runs (200 to 212 atoms): 2,113 to 5,072 s each on 32 vCPUs (AMD EPYC, Intel Xeon).", "PBEsol single point with optical matrix elements, in VASP, 6 runs (200 to 212 atoms): 1,260 to 2,202 s each on 32 vCPUs (AMD EPYC, Intel Xeon).", "LDA single point with optical matrix elements, in VASP, 6 runs (200 to 212 atoms): 1,073 to 2,405 s each on 32 vCPUs (AMD EPYC, Intel Xeon)."]}